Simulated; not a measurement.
{"formula": "Sr2Cu6ZnAl", "space_group": "C2/m", "property": "electric field gradients and quadrupole couplings", "method": {"name": "r²SCAN", "program": "dft", "known_error": "In our tests on 74 crystals, 83 quadrupole couplings of various elements lay typically 10% from the measured ones, and within 25% four times in five, though small ones can be far off."}, "notes": ["The gradients are for atoms at rest. Vzz is the tensor's principal value of largest size. A coupling is the size of eQVzz/h, for the isotope's tabulated quadrupole moment Q (Stone, IAEA, INDC(NDS)-0833, 2021). A site's number counts its element's sites in the structure's order."], "caution": "Some of these results are doubtful; see the notes after them.", "values": {"sites": {"Sr": {"Vzz_1e21_V_per_m2": -2.81, "asymmetry": 0.31, "isotope": "87Sr", "quadrupole_coupling_size_MHz": 20.7, "highest_NQR_line_MHz": 3.42}, "Cu1": {"Vzz_1e21_V_per_m2": -3.59, "asymmetry": 0.35, "Vzz_axis": "at 37° to its shortest bond (to Cu)", "isotope": "63Cu", "quadrupole_coupling_size_MHz": 19.1, "highest_NQR_line_MHz": 9.75}, "Cu2": {"Vzz_1e21_V_per_m2": -3.46, "asymmetry": 0.45, "Vzz_axis": "at 52° to its shortest bond (to Cu)", "isotope": "63Cu", "quadrupole_coupling_size_MHz": 18.4, "highest_NQR_line_MHz": 9.5}, "Zn": {"Vzz_1e21_V_per_m2": -7.18, "asymmetry": 0.01, "isotope": "67Zn", "quadrupole_coupling_size_MHz": 21.2, "highest_NQR_line_MHz": 6.35}, "Al": {"Vzz_1e21_V_per_m2": -2.32, "asymmetry": 0.42, "isotope": "27Al", "quadrupole_coupling_size_MHz": 8.22, "highest_NQR_line_MHz": 2.39}}}, "structure": {"cell": {"a": 12.252, "b": 5.098, "c": 8.271, "beta": 132.51}, "sites": [["Sr", "4i", 0.2542, 0, 0.8148], ["Cu", "4i", 0.2499, 0, 0.4102], ["Cu", "8j", 0.0363, 0.247, 0.2885], ["Zn", "2a", 0, 0, 0], ["Al", "2d", 0, 0.5, 0.5]], "relaxed_in": "r²SCAN", "starting_structure": "a calculated one from the Alexandria database"}, "ground_state": {"method": "r²SCAN", "program": "dft", "energy_above_hull_meV_per_atom": 73, "magnetic_order": "none"}, "notes_on_the_results": {"notes": ["By Löwdin's projections, Cu1's d orbitals hold 9.78 electrons, and dxy + dx²−y² − (dxz + dyz)/2 − dz² is +0.03, with z along the axis of Vzz; Cu2's d orbitals hold 9.78 electrons, and dxy + dx²−y² − (dxz + dyz)/2 − dz² is +0.03, with z along the axis of Vzz. These counts move charge from anions to cations, so they compare only between sites with like neighbours, and to about 0.03 electron. A positive imbalance makes Vzz more positive, but uneven p orbitals, which aren't counted, often outweigh it.", "At Sr, Zn and Al, a coarser mesh of k-points may change the gradient by up to a quarter, or by 0.04 × 10²¹ V/m² where it is small."]}, "run_times": {"this_property": ["r²SCAN single point with electric field gradients, 2 runs (10 atoms): 20 s (1,080 k-points) and 44 s (2,304 k-points) on 16 vCPUs (AMD EPYC).", "r²SCAN single point (10 atoms, 480 k-points): 29 s on 16 vCPUs (Intel Xeon).", "Together these used 25 vCPU-minutes."]}}